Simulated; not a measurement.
{"formula": "C6H15BaO13P3", "space_group": "P-1", "property": "orbital make-up of the electronic states", "method": {"name": "r²SCAN+rVV10, with Löwdin's projections of the states", "program": "our DFT code", "known_error": "In our tests on 61 crystals, our DFT code and VASP agreed within 0.05 eV on a centre and 1 point on a share nine times in ten, but another choice of orbitals often changes a share by 10 to 60% of itself, and typically moves a centre by 0.1 eV, or by 0.3 for an early metal's d and 0.7 for a metal's p."}, "notes": ["Our DFT code projects the states on free atoms' orbitals, made orthogonal by Löwdin's method, and our own script averages over energy, so counts and shares are approximate.", "A shell's centre is the mean energy of the middle 80% of its filled states, over all its element's atoms, and its marks are the means around their 10% and 90% points. Its count includes its share of the bonds, so a formally empty shell has one too.", "What a shell has below the lowest energy that is counted, as in the 2s bands of N, O and F, is left out, so its count can be short.", "Energies are from the valence-band top, and states are counted down to −12 eV, or −17 for Ba 5p. A shell may have gaps between its marks, so its centre is a mean and needn't be a level. Weight in a distant band can pull a mark far out, and the centre too.", "The shares of the highest filled and the lowest empty state are means over any states that are degenerate with them. Those within 0.3 eV can differ, since a flatter band nearby can outweigh that state.", "The rest of the states lies in shells that aren't named, such as most elements' outer s, or in no orbital, as between the atoms. Most metals' empty p shells aren't projected on, so their neighbours' counts and shares take in part of that weight.", "The empty d shell of Ba is projected on for the shares, and not for the counts.", "The d shell of Ba is wide enough to take in part of the neighbours' states, so its weight in the filled states can be too high.", "These states are calculated without spin–orbit coupling, which would split Ba 5p.", "The remaining notes are on the crystal's structure and ground state.", "The gap in r²SCAN+rVV10 is typically 20 to 30% too narrow, by our tests."], "structure": {"cell": {"a": 7.172, "b": 11.08, "c": 11.073, "alpha": 65.74, "beta": 74.04, "gamma": 73.32}, "sites": [["Ba", "2i", 0.147, 0.3574, 0.2654], ["H", "2i", 0.113, 0.8365, 0.463], ["H", "2i", 0.0923, 0.0685, 0.5227], ["H", "2i", 0.1261, 0.6642, 0.2165], ["H", "2i", 0.1543, 0.0226, 0.2162], ["H", "2i", 0.1674, 0.1928, 0.7897], ["H", "2i", 0.1855, 0.8527, 0.7334], ["H", "2i", 0.2108, 0.4513, 0.5163], ["H", "2i", 0.3078, 0.3529, 0.9181], ["H", "2i", 0.3013, 0.6228, 0.5379], ["H", "2i", 0.2506, 0.2975, 0.5422], ["H", "2i", 0.337, 0.4876, 0.662], ["H", "2i", 0.3507, 0.6284, 0.8425], ["H", "2i", 0.4461, 0.7813, 0.9723], ["H", "2i", 0.4862, 0.5028, 0.8141], ["H", "2i", 0.4853, 0.8434, 0.3911], ["C", "2i", 0.1465, 0.1216, 0.0042], ["C", "2i", 0.1962, 0.0116, 0.1188], ["C", "2i", 0.2047, 0.1074, 0.8789], ["C", "2i", 0.3019, 0.888, 0.1083], ["C", "2i", 0.3142, 0.9855, 0.8671], ["C", "2i", 0.3615, 0.8761, 0.9821], ["P", "2i", 0.0262, 0.2854, 0.012], ["P", "2i", 0.346, 0.7388, 0.2546], ["P", "2i", 0.4064, 0.9686, 0.7059], ["O", "2i", 0.0075, 0.1491, 0.4731], ["O", "2i", 0.0781, 0.6327, 0.1062], ["O", "2i", 0.0933, 0.7273, 0.8488], ["O", "2i", 0.1577, 0.6752, 0.2944], ["O", "2i", 0.2021, 0.3538, 0.9991], ["O", "2i", 0.2301, 0.3863, 0.4734], ["O", "2i", 0.2371, 0.5518, 0.609], ["O", "2i", 0.2405, 0.9335, 0.6656], ["O", "2i", 0.3462, 0.774, 0.3731], ["O", "2i", 0.4019, 0.1283, 0.2895], ["O", "2i", 0.4129, 0.1142, 0.5996], ["O", "2i", 0.4687, 0.3552, 0.785], ["O", "2i", 0.4884, 0.583, 0.8288]], "relaxed_in": "r²SCAN+rVV10", "starting_structure": "a measured one from the Crystallography Open Database"}, "values": {"filled_shells": {"Ba 5p": {"electrons_per_atom": 6.0, "centre_eV": -9.74, "lower_mark_eV": -9.9, "upper_mark_eV": -7.8}, "H 1s": {"electrons_per_atom": 0.4, "centre_eV": -6.27, "lower_mark_eV": -9.2, "upper_mark_eV": -3.1}, "C 2p": {"electrons_per_atom": 3.0, "centre_eV": -4.06, "lower_mark_eV": -9.2, "upper_mark_eV": -0.5}, "P 3p": {"electrons_per_atom": 1.3, "centre_eV": -5.48, "lower_mark_eV": -9.0, "upper_mark_eV": -2.6}, "O 2p": {"electrons_per_atom": 5.0, "centre_eV": -3.06, "lower_mark_eV": -7.3, "upper_mark_eV": -0.8}}, "shares_within_0.3_eV_of_the_valence_band_top_percent": {"C 2p": 86, "O 2p": 13, "the rest": 1}, "shares_within_0.3_eV_of_the_conduction_band_bottom_percent": {"C 2p": 82, "O 2p": 6, "P 3p": 5, "the rest": 7}, "shares_of_the_highest_filled_state_percent": {"C 2p": 89, "O 2p": 10, "the rest": 1}, "shares_of_the_lowest_empty_state_percent": {"C 2p": 81, "O 2p": 6, "P 3p": 6, "the rest": 7}}, "ground_state": {"method": "r²SCAN+rVV10", "program": "our DFT code", "energy_above_hull_meV_per_atom": 96, "magnetic_order": "none"}, "notes_on_the_results": {"notes": ["The highest energy at which Ba 5p holds most of the states is −9.62 eV, with no empty range between that and the next filled states."]}, "run_times": {"this_property": ["Our DFT code, r²SCAN+rVV10 single point with density of states, 2 runs (76 atoms, 36 k-points, 288-point k-mesh for the density of states): 4.8 to 5.4 min each on 16 vCPUs (AMD EPYC).", "Of these, the runs added for the analysis of the shells (methods run: r²SCAN+rVV10) used 77 vCPU-minutes.", "Of these, the runs added for the analysis of the band edges (methods run: r²SCAN+rVV10) used 86 vCPU-minutes.", "A calculation may also rest on runs that weren't added for it."]}}